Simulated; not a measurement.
{"film": "amorphous In–Ga–Sn oxide (In:Ga:Sn = 4:1:1)", "defect": "one added H", "series": "Added H atoms in amorphous In–Ga–Sn oxide (In:Ga:Sn = 4:1:1), from site to site", "method": "Plane-wave PAW DFT in our DFT code, at the one k-point (¼, ¼, ¼) and at the film's own fixed lattice. r²SCAN found the structures, with the middle of a smooth cutoff at 330 eV in the searches and then at 540 eV. HSE06, DD-PBE0 and HISS are single points at those structures, at 510 eV. DD-PBE0 has 1/ε∞ = 0.254 of exact exchange, by the film's calculated ε∞, and HISS is a double range-separated hybrid. An even number of electrons was relaxed without spin, and then tested for a lower magnetic state in r²SCAN, but in the hybrids only at saddles with a narrow gap. \"HSE06, relaxed\" is no single point, but has each structure converged again in HSE06. At each charge DFT relaxed starting structures about the site, and for a full shell that stayed there a learned potential proposed more. The lowest form at the site was taken, which needn't be the lowest in the cell. Where hops were searched, it then settled, step by step, into any lower minimum that it reaches with its electrons kept, either over less than 0.2 eV or, if that minimum is no hop away, by a way no higher than its lowest hop. Values are for the settled form unless they say otherwise. H was searched throughout one sphere, of radius 3.5 Å about an O, so its forms lie at different places. At +1 it's a hydroxyl. At −1 it was searched as H⁻ on metal, and separately as a hydroxyl beside two electrons that metals trap within 4.2 Å of the H, and a level takes the lower of those in each method unless it says otherwise. That second search mostly began by drawing two metals together as the O between them made way, or by making room for a lone pair on any Sn, Sb or Ge. It had no learned potential, hops or settling, so how fast its form arises is unknown, and charge 0 wasn't started from it. A formation energy has the Fermi level at the conduction edge, counts O from ½O₂ and H from ½H₂ at rest, and has Kumagai and Oba's correction for a charge's images. A level (q/q′) is the Fermi level at which those charges tie. Levels are counted from the same method's conduction edge in the perfect cell, with its atoms at rest, so a negative one is in the gap and a positive one in the band. That edge is at Γ, from a 2×2×2 mesh. Electrons that spread over more than a quarter of the atoms are the band's, and give no value. Atoms' shares and charges, lengths and harmonic wavenumbers are r²SCAN's. A free energy adds the ideal gas and three modes for each atom that comes or goes, and no other change in the film's vibrations or edges. To see whether the glass itself had relaxed, each full shell's form was undone, with any missing O put back in the best of up to 25 holes. A form one hop away wasn't, and may include such a gain. It's the end of one of the lowest few hops, and others may end lower. A metal counts as bonded to O and to H within 2.65 and 2.45 Å for In, 2.35 and 2.2 Å for Ga and 2.6 and 2.35 Å for Sn. A bond to O is broken or made if it passes that by 0.15 Å on both sides. Coordinates are in Å from the O, the vacant site, the H or the middle of two H.", "film's_making": "The film is modelled by 6 cubic and periodic cells of 155 atoms, with no surface and no hydrogen of their own. They're fully oxidised (In at +3, Ga at +3, Sn at +4), so no cation dopes them, and they have no carriers. A learned potential cooled each from a melt, at 30 K/ps from 1,900 to 700 K, at no pressure. Its cations began mixed at random, and cells so small can't show whether they would separate. r²SCAN relaxed the cells to zero pressure, though a cube keeps a shear stress, mostly of 1 to 2 GPa, and aged them: it put a vacancy (neutral, and +2) or a proton at each O, or a hydride beside each metal atom, relaxed, undid that and relaxed again, and kept forms that were over 0.04 eV lower with no O–O or metal–metal bond. A wider search can still find lower ones. A sputtered or ALD film isn't made so, and its structure may differ.", "known_errors": "A random sample of defects was repeated, across some tens of amorphous oxides of In or Sn with various other cations. At the same structures, 34 r²SCAN levels differed in VASP by 0.03 eV, and 70 formation energies by 0.05 (root mean squares; 2 and 4% of the gap). From each method's conduction edge, 136 levels lay on average 0.53 eV higher in r²SCAN than in the RPA with G₀W₀'s edge, and 0.38 higher in HSE06 (20 and 14% of G₀W₀'s gap). DD-PBE0's and HISS's differed from the RPA's by 2 and 4% of it (root mean squares), though their gaps are 19 and 23% wider. None of those was a one-electron level, or that of a hydroxyl's own search. At 16 sites in ten oxides with other cations than In, Ga and Zn, about 50% more starts were added to r²SCAN's search for a hydroxyl at −1. Fourteen kept their energy within 0.05 eV. One came out 0.09 eV higher, and one 0.74 lower, which lowers its level by about a third of r²SCAN's gap. The following tests are of the same methods in amorphous In–Ga–Zn oxides. At 34 sites r²SCAN's search was repeated with twice the effort and another seed. Of their 60 forms, 49 kept their energy within 0.05 eV. Seven came out lower, by up to 0.4 eV (about 30% of r²SCAN's gap), and four higher, by up to 0.75. Forms in five compositions were relaxed again in cells eight times as large, in r²SCAN at the lower cutoff and with no new search. Some bare vacancies then gave their electrons to the band, and fell by 0.4 to 1.5 eV (30% of r²SCAN's gap or more), so the small cell can hold forms that a film wouldn't. They were all three neutral ones whose filled level lay within 0.3 eV of the conduction edge, three of 13 from there to 0.7, and seven of nine at +1 within 0.6, but none of 13 deeper forms. With electrons kept at the defect, 39 levels moved by 0.05 eV (root mean square; 4% of that gap), and 81 formation energies by 0.06, but 20 others, in which more than five atoms move over 0.5 Å, by 0.18 (15%). Those tests were made before the hydroxyl was searched at −1. With about twice the starts its energy stayed within 0.05 eV at 17 of 24 sites, fell at six, by up to 0.3 eV (about 25% of r²SCAN's gap), and rose at one, by 0.4. A site then also starts from the whole cell's other minima, which lowered about one in eight, by a median of 0.3 eV and up to 1.2. Others may be missed by as much. In cells eight times as large, 20 forms with two electrons trapped beside one H were relaxed again too. Five of the nine whose filled level lay over r²SCAN's conduction edge or within 0.3 eV of it gave them to the band, but none of 11 deeper ones. With their electrons kept, their levels moved by 0.05 eV (root mean square; 3% of r²SCAN's gap). With the hydroxyl, 13 r²SCAN levels differed in VASP by 0.02 eV (2% of the gap), and 11 lay on average 0.57 eV over the RPA's, HSE06's 0.36 over, DD-PBE0's 0.04 under and HISS's 0.06 over (19, 12, 1 and 2% of G₀W₀'s gap). The correction for images puts its whole charge at the H, which by a model of two point charges lowers its level by about 0.02 eV.", "lab_check": "Nothing that this method gives for defects in this film has been checked against measurements. Against six measured amorphous oxides with Sn or Mg, HSE06's gaps were on average 31% too narrow, and HISS's and DD-PBE0's 12 and 15% off (root mean squares). What follows is of the same method in oxides of In, Ga and Zn alone. We found no measured thermodynamic level or formation energy of this defect in an amorphous film, so those and their trends with composition are unchecked. r²SCAN and HSE06 make H a shallow donor in crystalline ZnO, In₂O₃ and β-Ga₂O₃, as H or muonium is observed to be, while DD-PBE0 and HISS put its (+1/−1) level 0.3 eV under β-Ga₂O₃'s conduction edge. In dense amorphous InGaZnO₄ each method makes the lowest H⁺ stabler than the lowest H⁻ up to the conduction edge, in all eight cells, and in HSE06 no neutral atom was stable at any of 58 sites, as measured carriers and muons imply. A hydroxyl beside two trapped electrons, which was searched after that check, is stabler than the cell's lowest H⁺ at the edge in one of them in DD-PBE0 and HISS, and in none in r²SCAN or HSE06. With no bar set, H⁻'s filled level there (at the 50 or so sites where it stood out from the valence band) was on average 27% shallower in HSE06 than a measured state that grows with H but may be OH's, and 3 to 6% deeper in HISS and DD-PBE0. Five of hydrogen's harmonic wavenumbers in crystalline ZnO and In₂O₃ were 5.3% from measured ones in r²SCAN (root mean square, with the stretches' anharmonicity taken out), which just misses our bar of 5%. HSE06's gap of amorphous InGaZnO₄ is 21% under measured ones, and DD-PBE0's and HISS's are 8 to 9% over.", "cell": {"atoms": "In40 Ga10 Sn10 O95", "side_Å": 12.5, "film's_density_g/cm³": 6.61}, "site": "cell 3, site 149, an O that was chosen at random, apart from its cell's others", "cell's_gap_eV": {"r²SCAN": 1.24, "HSE06": 2.2, "DD-PBE0": 2.93, "HISS": 3.17, "HSE06, relaxed": 2.28}, "calculated_static_permittivity_in_the_correction": 15.8, "charges": [{"charge": "+1", "starting_structures": "60, of which 8 went to another place or bonding", "hydrogen_is": "a hydroxyl", "hydrogen": [{"nearest_O_Å": 0.974, "next_O_Å": 2.3, "between_those_O_Å": 2.66, "nearest_O's_metals": "Sn at 2.08 Å (6 O), In at 2.23 Å (6 O)", "Bader_charge_e": 0.6}], "from_the_chosen_site_Å": 4.19, "film's_change": {"furthest_move": "O by 0.95 Å", "move_over_0.5_Å": "9 O, 1 Ga and 1 In", "bonds_broken": "2 In–O and 1 Ga–O", "bonds_made": "1 In–O, 2 Ga–O and 1 Sn–O"}, "atoms_within_3.5_Å_xyz": "H 0.00 0.00 0.00; O 0.08 -0.76 -0.61; O -1.93 0.99 -0.78; O -0.40 0.26 2.42; In -2.10 -1.01 -1.02; Sn 1.15 -2.25 0.38; O 1.95 -0.91 1.75; O -1.94 -1.92 0.94; O 2.69 -0.90 -0.88; O 2.46 1.73 -0.03; O -0.88 2.82 0.98; Ga 3.05 0.24 0.82; In 1.90 -0.14 -2.64; O 0.43 2.73 -1.76; Sn -2.12 -0.67 2.45; In -1.23 1.68 -2.60", "H's_wavenumbers_cm⁻¹": [3623, 949, 739], "formation_energy_eV": {"r²SCAN": -1.5, "HSE06": -1.34, "DD-PBE0": -1.03, "HISS": -0.92, "HSE06, relaxed": -1.26}, "of_which_the_images'_correction_in_r²SCAN_eV": 0.05}, {"charge": "0", "searched_without": "any start from the hydroxyl beside trapped electrons, which with one electron may be a form too, and the lowest", "starting_structures": "2, of which 2 gave electrons to the conduction band", "no_form": "r²SCAN found none here, and the hybrids weren't tried."}, {"charge": "−1", "searched_as": "H⁻ on metal", "starting_structures": "45, of which 17 gave electrons to the conduction band and 7 went to another place or bonding", "hydrogen_is": "H on metal", "hydrogen": [{"nearest_O_Å": 2.258, "its_metals": "In at 1.77 Å (5 O), In at 2.36 Å (6 O)", "Bader_charge_e": -0.39}], "from_the_chosen_site_Å": 2.02, "film's_change": {"furthest_move": "O by 0.42 Å"}, "atoms_within_3.5_Å_xyz": "H 0.00 0.00 0.00; In -0.68 -1.61 0.24; O 1.90 0.87 -0.84; In -0.84 1.55 1.56; O -2.00 -0.20 1.37; In 0.28 1.60 -1.87; O 1.11 -1.87 -1.55; O -1.14 2.38 -0.43; O 1.34 1.70 1.75; O 1.07 -1.18 2.31; O -0.88 0.14 -2.76; O -1.81 -2.02 -1.52; In 2.92 -0.87 -0.75; O 0.49 -3.40 0.55", "H's_wavenumbers_cm⁻¹": [1626, 851, 559], "highest_filled_Kohn–Sham_level_with_over_8%_on_H,_where_near_or_over_the_valence_edge_eV": {"r²SCAN": -0.59, "HSE06": -1.36, "DD-PBE0": -2.07, "HISS": -2.13, "HSE06, relaxed": -1.49}, "formation_energy_eV": {"r²SCAN": 1.91, "HSE06": 1.81, "DD-PBE0": 1.48, "HISS": 1.42, "HSE06, relaxed": 1.69}, "of_which_the_images'_correction_in_r²SCAN_eV": 0.09, "to_add_for_a_free_energy_eV": {"for its H, against 0.05 bar of H₂": {"100 °C": 0.3, "250 °C": 0.42}}}, {"charge": "−1", "searched_as": "a hydroxyl beside two trapped electrons", "starting_structures": "117, of which 86 gave electrons to the conduction band, 7 went to another place or bonding and 7 trapped their charge elsewhere in the film", "hydrogen_is": "a hydroxyl", "hydrogen": [{"nearest_O_Å": 0.991, "next_O_Å": 2.74, "between_those_O_Å": 3.56, "nearest_O's_metals": "Sn at 2.15 Å (6 O), In at 2.24 Å (6 O), In at 2.26 Å (5 O)", "Bader_charge_e": 0.48}], "trapped_electrons": {"of_the_highest_filled_level": "Sn with 4 O has 24% (and gains 0.93 e)"}, "from_the_chosen_site_Å": 3.15, "film's_change": {"furthest_move": "O by 1.10 Å", "move_over_0.5_Å": "2 O", "bonds_broken": "1 Sn–O", "bonds_made": "1 In–O"}, "atoms_within_3.5_Å_xyz": "H 0.00 0.00 0.00; O 0.34 -0.49 -0.79; Sn -0.95 1.38 1.24; In -1.35 -1.99 -0.85; In -0.29 0.94 -2.40; Sn 2.47 -0.20 -0.81; O 0.14 0.00 2.73; O 2.35 -1.09 1.09; O -0.34 -2.86 0.66; In 0.71 -2.00 2.27; O 1.89 1.24 -2.16; O 0.60 2.44 1.93; O 2.76 1.48 0.47; O -1.25 -0.93 -2.83; O -3.07 -0.84 -0.69; In 2.09 1.00 2.57", "H's_wavenumbers_cm⁻¹": [3114, 916, 673], "trapped_electrons'_Kohn–Sham_level_eV": {"r²SCAN": 0.06, "HSE06": -0.41, "DD-PBE0": -1.08, "HISS": -0.9}, "formation_energy_eV": {"r²SCAN": 1.88, "HSE06": 1.71, "DD-PBE0": 1.41, "HISS": 1.43}, "of_which_the_images'_correction_in_r²SCAN_eV": 0.06, "to_add_for_a_free_energy_eV": {"for its H, against 0.05 bar of H₂": {"100 °C": 0.41}}, "relaxed_at_+1,_in_r²SCAN_at_the_lower_cutoff": {"over_the_form_given_at_+1_eV": 1.82, "film's_furthest_atom_from_its_first_place_Å": 1.12}}], "level_(+1/−1)_from_the_conduction_edge_eV": {"r²SCAN": 1.69, "HSE06": 1.53, "DD-PBE0": 1.22, "HISS": 1.17}, "that_level_with_each_form_at_−1_eV": {"searched as H⁻ on metal": {"r²SCAN": 1.71, "HSE06": 1.57, "DD-PBE0": 1.25, "HISS": 1.17, "HSE06, relaxed": 1.47}, "searched as a hydroxyl beside two trapped electrons": {"r²SCAN": 1.69, "HSE06": 1.53, "DD-PBE0": 1.22, "HISS": 1.17}}, "stable_charge_at_the_conduction_edge,_before_any_hop": {"r²SCAN": "+1", "HSE06": "+1", "DD-PBE0": "+1", "HISS": "+1"}, "those_methods_agree_on_it": true, "repeats": [{"method": "Exact exchange with RPA correlation in our DFT code, on r²SCAN's orbitals, with a screening cutoff of 200 eV and at the same k-point and structures. The program warns of so coarse a mesh, but in one InGaZnO₄ cell a 2×2×2 one moved a level and two barriers by under 0.01 eV (about 1% of a barrier). The gap and the edge are G₀W₀'s, on r²SCAN, with a 2×2×2 mesh and a screening cutoff of 100 eV, and the images' correction is r²SCAN's.", "cell's_gap_eV": 2.45, "level_(+1/−1)_with_the_first_form_at_−1,_from_the_conduction_edge_eV": 1.16}], "notes": ["At charge +1, it settled outside the places or the bonding that were searched, and the values are for where it went.", "At charge +1, the film doesn't go back once the defect is undone, but in r²SCAN stays 0.13 eV over where it began.", "In the second form at −1, in r²SCAN, the highest filled level lies over the conduction edge or within 0.3 eV of it, so in a larger cell the band may take its electrons.", "In the second form at −1, relaxing in HSE06 led to another structure, with a move of 0.7 Å, so that has no value.", "In the second form at −1, a start whose charge was trapped further off, and so doesn't count as this defect's, lay 0.3 eV lower in the search."], "note_on_the_runs": "A run of rough relaxations has up to four, with the time of all and the steps of the longest.", "run_times": ["rough r²SCAN relaxations of a search, in our DFT code, 67 runs (155 to 156 atoms): 56 to 2,176 s each on 4 vCPUs (AMD EPYC, Intel Xeon).", "relaxations with a learned potential, and not DFT, 2 runs (156 atoms): 8 to 9 s each on one shared H100.", "r²SCAN relaxation and single point, in our DFT code, 5 runs (155 to 156 atoms): 149 to 307 s each on 8 vCPUs (AMD EPYC, Intel Xeon).", "single points in HSE06, DD-PBE0, HISS, with the search for lower states, in our DFT code, 4 runs (155 to 156 atoms): 41 to 66 s each on one H100.", "HSE06 relaxation and single point, in our DFT code, 4 runs (155 to 156 atoms): 24 to 29 s each on one H100.", "r²SCAN force constants by finite differences, in our DFT code, 3 runs (156 atoms): 402 to 752 s each on 8 vCPUs (AMD EPYC, Intel Xeon).", "the molecule H₂ in each method, in our DFT code (2 atoms): 42 s on one H200.", "single point with r²SCAN, then GW, in our DFT code (155 atoms): 44 s on one H100.", "single point with r²SCAN, then the RPA, in our DFT code, 2 runs (156 atoms): 77 to 79 s each on one H100.", "single points in r²SCAN, HSE06, DD-PBE0, HISS, with the search for lower states, in our DFT code (155 atoms): 107 s on one H100.", "single points in HSE06, with the search for lower states, in our DFT code (155 atoms): 37 s on one H100."]}